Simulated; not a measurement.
{"formula": "(H3O)LiSO4", "space_group": "Pna2_1", "property": "point defect", "of": {"defect": "O vacancy", "site": ["O", "4a", 0.0133, 0.2995, 0.4678]}, "method": {"name": "DD-RSH-CAM supercell at one k-point, with the atoms held where r²SCAN left them after a search in PBEsol, and corrected for its size", "program": "VASP 6.6.1, with our DFT code for the band gap and the permittivities, and pydefect 0.10.1 for the correction", "known_error": "Seven anion vacancies' levels were 0.2 eV from measured ones on average."}, "notes": ["Charges from +2 to 0 were calculated, in a supercell of 80 atoms whose images lie 10.1 Å apart. There, at one mean-value k-point, away from Γ, VASP relaxed ten defect structures with PBEsol, and then, with r²SCAN, the best at each charge that the defect held. A relaxation stops, often at its first step in the second functional, once it is predicted to gain under 4 meV more in the first or 8 meV in the second, and that gain is counted. One that runs out of steps may have up to 50 meV left. The size correction (after Kumagai and Oba) uses a static permittivity of 5.0 to 6.6 by axis. Of three sites it is on the one that is lowest at a charge of +2, by 2.08 and 2.16 eV in PBEsol. Its other charges were started only there, and on another site its levels may differ. Of the five sites that O has, only three were calculated.", "Only the nearest neighbours are listed, so longer bonds may be left out.", "In our tests on nine oxides of Zn, Cd or main-group metals, DD-RSH-CAM's gap was always wider than the measured one, by 0.7 eV on average. So this gap may be too wide, and levels may lie nearer one edge or both than is given.", "The remaining notes are on the crystal's structure and ground state.", "The gap in r²SCAN is typically 20 to 30% too narrow, by our tests."], "caution": "Some of these results are doubtful; see the notes after them.", "values": {"host_band_gap_eV": 11.07, "stable_charges": [2, 0], "further_charges_may_be_stable": true, "transition_levels": [{"charges": "+2/0", "above_valence_band_eV": 5.35, "below_conduction_band_eV": 5.72}]}, "structure": {"cell": {"a": 8.425, "b": 8.345, "c": 5.622}, "sites": [["Li", "4a", 0.1989, 0.0825, 0], ["H", "4a", 0.01, 0.1793, 0.4846], ["H", "4a", 0.0926, 0.6471, 0.923], ["H", "4a", 0.1003, 0.3388, 0.3594], ["S", "4a", 0.1891, 0.9361, 0.5024], ["O", "4a", 0.0133, 0.2995, 0.4678], ["O", "4a", 0.0221, 0.9887, 0.5301], ["O", "4a", 0.1984, 0.7753, 0.4032], ["O", "4a", 0.2319, 0.554, 0.8396], ["O", "4a", 0.2322, 0.4427, 0.2392]], "relaxed_in": "r²SCAN", "starting_structure": "a calculated one from the Materials Cloud three-dimensional crystals database, as copied in the data set Massive Atomic Diversity"}, "ground_state": {"method": "r²SCAN", "program": "our DFT code", "energy_above_hull_meV_per_atom": 10, "magnetic_order": "none"}, "notes_on_the_results": {"notes": ["VASP then ran DD-RSH-CAM on three of the defect's structures and on the perfect cell, with the atoms held. Those are the states that were stable in r²SCAN or might become so, and the hybrid hasn't tested any other charge. The valence-band top is the perfect cell's highest level, moved by r²SCAN's step from its k-point to the true top, and the gap of 11.1 eV is DD-RSH-CAM's by our DFT code. DD-RSH-CAM's share of exact exchange falls from 100% at short range to 45% at long range, which is the inverse of the crystal's electronic permittivity, and is half way between at 0.3 Å.", "As the Fermi level rises through the gap, the defect's charge goes from +2 to 0. (+2/0) lies 5.35 eV above the valence-band top and 5.72 eV below the conduction-band bottom. It takes more than one electron at once (negative U), and there the charge +1 lies 2.39 eV higher. No negative state was found to be stable in the gap.", "Counting from the valence-band top, the study from r²SCAN's energies, in HSE06's gap of 7.7 eV, has (+2/0) at 2.84 eV. That puts (+2/0) 4.85 eV below HSE06's conduction-band bottom.", "At a charge of +2, one H atom nearby moves 1.9 Å away from the site, and then has 1 O at 1.05 Å, while 2 other H atoms move 1.3 to 1.4 Å away from the site. At a charge of 0, its 3 nearest H (at first 1.01 Å away) move by up to 0.4 Å outwards and 0.8 Å inwards.", "At a charge of +2, DD-RSH-CAM leaves a force of 1.7 eV/Å, net of any in the perfect cell, on an atom, so that state might gain up to some tenths of an eV by relaxing.", "No run was made at a negative charge, since the search stops where PBEsol shows no level of the defect's own for more electrons, so such a state isn't ruled out."]}, "run_times": {"this_property": ["Our DFT code, r²SCAN DFPT permittivity and Born charges with their ground state (40 atoms, 24 k-points, further k-points of its own for the field's response): 62 s on 4 vCPUs (AMD EPYC).", "Our DFT code, RPA@r²SCAN dielectric matrix at one q-point with its ground state (40 atoms, 2 k-points, 1,649 empty bands, 150 eV screening cutoff): 58 s on 16 vCPUs (AMD EPYC).", "Our DFT code, DD-RSH-CAM single point (40 atoms, 16 k-points): 1.9 min on 16 vCPUs (AMD EPYC).", "Our DFT code, r²SCAN single point, 2 runs (40 atoms): 11 s (24 k-points) and 45 s (120 k-points) on 4 vCPUs (Intel Xeon 6975P-C).", "Our DFT code, HSE06 single point (40 atoms, 16 k-points): 60 s on 16 vCPUs (AMD EPYC).", "Our DFT code, r²SCAN single point with band energies (40 atoms, 54 k-points, bands at 4 k-points): 14 s on 16 vCPUs (AMD EPYC).", "Our DFT code, r²SCAN DFPT Γ-point phonons, permittivity and Born charges with their ground state (40 atoms, 24 k-points, further k-points of its own for the field's response): 3.0 min on 4 vCPUs (AMD EPYC 9R45).", "pydefect, finite-size charge corrections, 10 runs: 2 to 3 s each on 4 vCPUs, summing to 23 s.", "Its runs, timed or not, include those on the perfect crystal, and the semilocal search for the defect's structures."]}}